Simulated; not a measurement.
{"property": "migration barrier of a dopant or an impurity", "host": "Au", "host_structure": "fcc", "guest": "Al", "defect": "Al on a site of Au, paired with a vacancy of Au", "definition": "The highest point of the lowest path that was found on which the guest can travel without end in at least one direction, counted from the defect's lowest form (a form is a relaxed local minimum). As for diffusion in equilibrium, the path needn't pass through that form, though a guest that starts there has to get out of it first. Only paths on which the vacancy stays within 4.2 Å of the guest's site count, so the path has any way that the vacancy needs round the guest as well as their exchange. It leaves out the energy to form the vacancy.", "method": "Plane-wave PAW DFT in our DFT code, on the host's r²SCAN lattice, with the supercell fixed and all atoms free. Forms were relaxed from many starts and joined by climbing-image elastic bands, in r²SCAN at 420 eV, in 108 sites with 2×2×2 k-points. In all it took 7 relaxations and 9 bands in r²SCAN. r²SCAN's barrier is from single points on the deciding structures, at 520 eV with 4×4×4 k-points. It has no spin polarisation. There is no zero-point, thermal, spin–orbit or added dispersion term.", "known_errors": "r²SCAN missed 10 measured activation energies of solutes in Cu and Al by 0.23 eV on average (at worst 0.56 too low). No other host was checked. The search can miss a lower form or path. A second one, with other random starts and twice the effort, moved 3 of 97 barriers by over 0.1 eV. VASP, on the same structures, came within 0.02 eV of 18 r²SCAN barriers of closed-shell defects in hosts with a gap, on average, and 0.11 at worst.", "migration_barrier_eV": {"r2SCAN": 0.32}, "r2SCAN_barrier_is_for_travel": "in all three dimensions", "highest_hop_in_which_the_guest_moves": {"top_over_the_lowest_form_eV": {"r2SCAN": 0.32}, "top_over_its_own_lower_end_in_r2SCAN_as_relaxed_eV": 0.33}, "diffusion_by_thermal_vacancies": {"about": "The activation energy is the formation energy, less the binding (positive if they attract), plus the migration barrier, all in r²SCAN.", "r2SCAN_vacancy_formation_eV": 0.46, "r2SCAN_binding_of_the_lowest_pair_eV": 0.11, "r2SCAN_activation_energy_eV": 0.68}, "directions": {"about": "These are r²SCAN's as relaxed, and those by extent count from form A. Directions and planes are in the conventional cell, and stand for their equivalents, which together may span more dimensions than one path does. All but the lowest had a lighter search, and so are upper bounds.", "r2SCAN_barriers_by_extent_of_travel_eV": {"in all three dimensions": 0.37}}, "path": {"about": "Structures and energies here are r²SCAN's as relaxed, before the final single points, and energies count from form A. A letter stands for all of a form's copies by symmetry, and a hop may be taken either way. Up to five of the lowest forms are listed, with those on the path. Other atoms than those named may lie well off their sites.", "forms": {"A": {"r2SCAN_energy_eV": 0.0, "is": "Al on a site of Au, with a site of Au empty 4.1 Å from its own. Nearest to the guest are 12 Au at 2.83 to 2.89 Å."}, "B": {"r2SCAN_energy_eV": 0.04, "is": "Al on a site of Au, with a site of Au empty 2.9 Å from its own. Nearest to the guest are 11 Au at 2.75 to 2.90 Å."}}, "hops": [{"hop": 1, "between": ["B", "B"], "largest_moves": "Al by 2.9 Å", "r2SCAN_energies_along_it_eV": [0.04, 0.14, 0.32, 0.37, 0.37, 0.24, 0.14, 0.04], "is_the_highest": true}, {"hop": 2, "between": ["B", "B"], "largest_moves": "Au by 2.6 Å", "r2SCAN_energies_along_it_eV": [0.04, 0.09, 0.19, 0.26, 0.24, 0.14, 0.08, 0.04]}], "a_sequence_of_hops_that_repeats": [1, 2], "at_the_highest_saddle": "Nearest to the guest are 4 Au at 2.50 to 2.53 Å and 2 Au at 2.90 Å.", "r2SCAN_top_of_the_lowest_path_found_that_passes_through_A_as_relaxed_eV": 0.53}, "r2SCAN_as_relaxed_by_sites_in_the_supercell_eV": {"108": 0.37}, "structures": {"about": "The cells are the host's r²SCAN ones. The atoms are those within 4.5 Å of the guest, in Å from it, as r²SCAN relaxed them. The saddle needn't lie beside the lowest form.", "space_group": "Fm-3m (225)", "conventional_cell_ang": [[4.125, 0.0, 0.0], [0.0, 4.125, 0.0], [0.0, 0.0, 4.125]], "supercell_ang": [[0.0, 0.0, 12.374], [12.374, 0.0, 0.0], [0.0, 12.374, 0.0]], "lowest_form": ["Al 0.00 0.00 0.00", "Au -2.01 -1.98 0.00", "Au -2.02 1.98 0.00", "Au -2.02 0.00 1.99", "Au -2.02 0.00 -1.99", "Au 0.03 -2.01 -2.01", "Au 0.03 2.01 2.01", "Au 0.03 2.01 -2.01", "Au 0.03 -2.01 2.01", "Au 2.07 2.01 0.00", "Au 2.07 -2.01 0.00", "Au 2.07 0.00 2.02", "Au 2.07 0.00 -2.02", "Au 0.05 -4.16 0.00", "Au 0.05 4.16 0.00", "Au 0.05 0.00 4.16", "Au 0.05 0.00 -4.16", "Au 4.22 0.00 0.00"], "highest_saddle": ["Al 0.00 0.00 0.00", "Au -0.89 0.89 2.17", "Au -0.89 0.89 -2.17", "Au 1.13 -1.13 -1.97", "Au 1.13 -1.13 1.97", "Au -0.75 2.80 0.00", "Au -2.80 0.75 0.00", "Au 3.20 -1.12 0.00", "Au 1.12 -3.20 0.00", "Au 1.20 2.91 -2.06", "Au 1.20 2.91 2.06", "Au -2.91 -1.20 -2.06", "Au -2.91 -1.20 2.06", "Au 3.21 0.88 -2.04", "Au 3.21 0.88 2.04", "Au -0.88 -3.21 -2.04", "Au -0.88 -3.21 2.04", "Au 3.20 2.89 0.00", "Au -2.89 -3.20 0.00", "Au 1.20 0.88 -4.15", "Au 1.20 0.88 4.15", "Au -0.88 -1.20 -4.15", "Au -0.88 -1.20 4.15"]}, "warnings_in_any_run_including_those_set_aside": {"cutoff_below_recommended": "The cutoff of 420 eV is below the recommended 500 eV."}, "run_times": ["a stretch of the search, which is many r²SCAN relaxations and elastic bands, in our DFT code (107 atoms): 6,455 s on 32 vCPUs (AMD EPYC).", "r²SCAN single point, at the higher cutoff and on the finer mesh, in our DFT code, 4 runs (107 atoms): 478 to 528 s each on 16 vCPUs (AMD EPYC).", "r²SCAN relaxation and single point of a cell without the pair, in our DFT code, 3 runs (107 to 108 atoms): 552 to 667 s each on 16 vCPUs (AMD EPYC)."]}